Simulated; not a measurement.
{"formula": "Ag2As3Se6", "space_group": "C2/m", "property": "electric field gradients and quadrupole couplings", "method": {"name": "r²SCAN", "program": "dft", "known_error": "In our tests on 74 crystals, 83 quadrupole couplings of various elements lay typically 10% from the measured ones, and within 25% four times in five, though small ones can be far off."}, "notes": ["The gradients are for atoms at rest. Vzz is the tensor's principal value of largest size. A coupling is the size of eQVzz/h, for the isotope's tabulated quadrupole moment Q (Stone, IAEA, INDC(NDS)-0833, 2021). A site's number counts its element's sites in the structure's order."], "caution": "Some of these results are doubtful; see the notes after them.", "values": {"sites": {"Ag": {"Vzz_1e21_V_per_m2": 1.22, "asymmetry": 0.86}, "As1": {"Vzz_1e21_V_per_m2": 1.08, "asymmetry": 0.32, "Vzz_axis": "at 89° to its shortest bond (to Se)", "isotope": "75As", "quadrupole_coupling_size_MHz": 8.1, "highest_NQR_line_MHz": 4.12}, "As2": {"Vzz_1e21_V_per_m2": 0.7, "asymmetry": 0.46, "Vzz_axis": "at 59° to its shortest bond (to Se)", "isotope": "75As", "quadrupole_coupling_size_MHz": 5.25, "highest_NQR_line_MHz": 2.71}, "Se1": {"Vzz_1e21_V_per_m2": -5.04, "asymmetry": 0.35}, "Se2": {"Vzz_1e21_V_per_m2": -2.6, "asymmetry": 0.19}}}, "structure": {"cell": {"a": 6.598, "b": 11.46, "c": 6.927, "beta": 109.12}, "sites": [["Ag", "4g", 0, 0.1645, 0], ["As", "2c", 0, 0, 0.5], ["As", "4h", 0, 0.3292, 0.5], ["Se", "4i", 0.25, 0, 0.2605], ["Se", "8j", 0.2462, 0.1682, 0.7362]], "relaxed_in": "r²SCAN", "starting_structure": "a calculated one from the Alexandria database"}, "ground_state": {"method": "r²SCAN", "program": "dft", "energy_above_hull_meV_per_atom": 62, "magnetic_order": "none"}, "notes_on_the_results": {"notes": ["By Löwdin's projections, As1's p orbital along the axis of Vzz holds 0.90 electrons, and the two across it 0.92 each on average; As2's p orbital along the axis of Vzz holds 0.90 electrons, and the two across it 0.92 each on average. These counts move charge from anions to cations, so they compare only between sites with like neighbours, and to about 0.03 electron. In our tests an imbalance of under 0.2 electron followed the gradient poorly.", "At Ag, Se1 and Se2, a coarser mesh of k-points may change the gradient by up to a quarter, or by 0.04 × 10²¹ V/m² where it is small.", "Where the asymmetry is near 1, Vzz's sign and axis say little."]}, "run_times": {"this_property": ["r²SCAN single point with electric field gradients, 2 runs (11 atoms): 15 s (448 k-points) and 27 s (900 k-points) on 16 vCPUs (AMD EPYC).", "r²SCAN single point (11 atoms, 448 k-points): 29 s on 16 vCPUs (AMD EPYC).", "Together these used 19 vCPU-minutes."]}}